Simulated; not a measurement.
{"step": "(CH3)2NNH2* → N(CH3)2* + NH2*", "face": "W(110)", "about": "Part of a network of reactions for the thermal atomic layer deposition of W on itself. The slab was cut from the crystal at rev-vdW-DF2's lattice (a = 3.172 Å), and is 6.7 Å thick, with its lowest 50% of atoms held. In rev-vdW-DF2's tests of this slab with Cl, CO and an adatom, a finer k-mesh than the energies' moved an energy of adsorption by up to 0.04 eV (2.1%), a wider cell (where the site was the same) by 0.010 eV (0.5%), and more held layers by 0.02 eV (0.8%), where the percentages are of those energies' mean size.", "method": "Plane-wave PAW DFT in our DFT code. rev-vdW-DF2 made the structures and vibrations, from starts that learned potentials proposed, and r²SCAN+rVV10, optB88-vdW and RPBE are single points on those structures. optB88-vdW is close kin to rev-vdW-DF2, so their agreement shows little, and RPBE has no dispersion, so it binds large fragments too weakly. A star marks what is adsorbed. Each fragment is alone in its cell on a clean face, where a film that grows is crowded and rough. Energies are electronic, with no zero-point energy unless they say so. The slab is W64, with its lowest 32 atoms held, in a cell of 1.14 nm² by 25 Å, with a dipole correction. Its k-mesh is 3×3 for structures and 3×3 for energies, which are extrapolated from a Gaussian smearing of 0.2 eV. Each energy had a search for lower electronic states. rev-vdW-DF2's also tested for a magnet, and the other methods have spin only where it found one. Wavenumbers are with the slab held still, so by the reduced mass the stretch of a bond to one of its atoms is too low, by up to about half where that atom is much the lighter. Reactants and products are each at their lowest found, and apart, from runs that aren't among those timed here. Free molecules and solids were relaxed in rev-vdW-DF2 too, in cells and meshes of their own, and each method has one cutoff for them and the slab. Atoms count as bonded within 1.22 times the sum of their covalent radii plus 0.1 Å, and hollows of different stacking aren't told apart.", "search": "The learned potential PET-MAD began 18 scans and 40 guesses with the bonds half made, and refined the lowest, which it also tried at 24 other places. Another learned potential climbed from 32 copies of the lowest tops. DFT tried 2 of the lowest paths, and a lower one may exist. Moves between sites and conformers are taken to be faster than the step. One calculator jumped between all these structures, which is the likely cause of any warning on its trajectory's energy.", "known_errors": ["Against 15 barriers of small molecules on Ru, Rh, Ir and NiAl, derived from measurements (three are those of functionals that match molecular beams, one of them RPBE), the mean absolute error was 0.41 eV (46% of the mean size) in rev-vdW-DF2, 0.50 (55%) in r²SCAN+rVV10, 0.35 (39%) in optB88-vdW and 0.16 (18%) in RPBE. On average rev-vdW-DF2 put the 7 from the gas 0.56 eV (77%) too low, the 5 splittings on the surface 0.29 eV (31%) too low and the 3 recombinations 0.28 eV (22%) too high. In rev-vdW-DF2, 29 differences between them of over 0.2 eV (0.87 on average) were 58% off, and 86% had the right sign. So rev-vdW-DF2 missed our pass mark (0.2 eV and 25%, with differences under 50% off and 85% right in sign). RPBE met it. Trends between faces are barely tested. No measured case had a halogen, a precursor or a large ligand, or was on Mo or a silicide.", "A random 162 steps were searched again on PET-MAD alone, about three times as hard and from another seed. In rev-vdW-DF2 its top was over 0.1 eV lower (about 14% of a typical barrier) in 24, and that much higher in 11. Only 10 of the lower ones were converged saddles that lead to the products, and those were at most 0.5 eV lower.", "As a test of the program alone, VASP made r²SCAN+rVV10 single points on the same structures for 1099 steps of smaller fragments without spin. Its barriers differed from our DFT code's by a mean 0.004 eV (0.6% of their mean size), and by at most 0.03."], "outcome": "The top is a saddle that was converged on DFT's forces, with a negative curvature along its mode. DFT relaxations from its two sides gave the structures before and after it. Those could stop at 0.05 eV/Å, so either may be a shelf and no true minimum.", "top_above_the_reactants_eV": {"rev-vdW-DF2": 0.29, "r²SCAN+rVV10": 0.4, "optB88-vdW": 0.25, "RPBE": 0.3, "range": "0.15 eV, 48% of their mean size (0.15 eV without RPBE)"}, "top_above_the_free_molecule_eV": {"rev-vdW-DF2": -1.59, "r²SCAN+rVV10": -1.73, "optB88-vdW": -1.63, "RPBE": -0.42, "range": "1.31 eV, 98% of their mean size (0.14 eV without RPBE)", "signs": "agree"}, "reaction_energy_eV": {"rev-vdW-DF2": -2.38, "r²SCAN+rVV10": -2.5, "optB88-vdW": -2.4, "RPBE": -2.28, "range": "0.22 eV, 9% of their mean size (0.12 eV without RPBE)", "signs": "agree"}, "rates": {"about": "By transition-state theory, at kT/h over the highest in free energy of the top and the two sides, with no tunnelling, diffusion or count of equivalent paths. Where two fragments meet, a constant is per site, and is to be multiplied by both coverages. The adsorbate's atoms vibrate harmonically on a rigid slab, with imaginary modes and those under 50 cm⁻¹ raised to that, which understates the entropy of what is loosely bound.", "°C": [200, 300, 400], "forward": {"rev-vdW-DF2_zero_point_change_to_the_top_eV": -0.1, "rev-vdW-DF2_prefactor_over_the_top_at_300_°C_per_s": "1.2e+13", "log10_rate_constant_per_s": {"rev-vdW-DF2": [11.0, 11.4, 11.7], "r²SCAN+rVV10": [9.8, 10.4, 10.9], "optB88-vdW": [11.4, 11.7, 12.0], "RPBE": [10.9, 11.3, 11.7], "range": [1.6, 1.3, 1.1], "range_without_RPBE": [1.6, 1.3, 1.1]}}, "backward": {"rev-vdW-DF2_zero_point_change_to_the_top_eV": 0.02, "rev-vdW-DF2_prefactor_over_the_top_at_300_°C_per_s": "8.2e+12", "log10_rate_constant_per_s": {"rev-vdW-DF2": [-15.8, -10.7, -7.2], "r²SCAN+rVV10": [-18.1, -12.7, -8.9], "optB88-vdW": [-15.5, -10.6, -7.1], "RPBE": [-14.7, -9.9, -6.5], "range": [3.4, 2.8, 2.4], "range_without_RPBE": [2.6, 2.1, 1.8]}}, "from_the_gas": {"about": "Of an ideal gas that is trapped at every collision, and then either leaves or takes this step, on 15 sites a nm².", "collisions_per_site_and_s_at_10_Pa": [10000.0, 9500.0, 8700.0], "log10_chance_per_collision": {"rev-vdW-DF2": [0.0, 0.0, 0.0], "r²SCAN+rVV10": [0.0, 0.0, 0.0], "optB88-vdW": [0.0, 0.0, 0.0], "RPBE": [-0.5, -1.0, -1.5], "range": [0.5, 1.0, 1.5], "range_without_RPBE": [0.0, 0.0, 0.0]}}}, "in_rev-vdW-DF2": {"apart": {"(CH3)2NNH2*": "N to 1 W (×2)", "N(CH3)2*": "N to 2 W", "NH2*": "N to 2 W"}, "along_the_path": {"before": {"eV_against_the_top_on_the_structures_mesh": -0.29, "parting_N5–N10_Å": 1.49, "bonded": "N to 1 W (×2)"}, "top": {"eV_against_the_top_on_the_structures_mesh": 0.0, "parting_N5–N10_Å": 1.83, "bonded": "N to 1 W (×2)"}, "after": {"eV_against_the_top_on_the_structures_mesh": -2.27, "parting_N5–N10_Å": 4.22, "bonded": "N to 1 W; N to 2 W"}}, "at_the_top": {"bonds_to_the_slab_Å": {"N5–W(s)": [2.25], "N10–W(s)": [2.13]}, "own_bonds_Å": {"C1–N5": 1.47, "N5–C6": 1.47, "N5–N10": 1.83}, "bader_charge_e": -0.21, "bader_charges_e": {"C1": 0.29, "N5": -0.8, "C6": 0.28, "N10": -0.87}, "work_function_eV": {"clean": 5.02, "with_it": 3.77}, "d_band_centre_of_the_bonded_atoms_when_clean_eV": 0.0, "largest_move_of_a_slab_atom_Å": 0.13, "wavenumbers_cm-1": "526i 61 106 113 206 219 270 289 322 336 458 502 541 825 856 917 981 1056 1105 1123 1172 1360 1378 1401 1407 1423 1429 1450 2863 2883 2933 2956 2985 2992 3305 3411", "structure_Å": "C1 0.00 0.00 3.08; H2 0.40 0.09 4.10; H3 -1.08 -0.22 3.12; H4 0.49 -0.84 2.56; N5 0.21 1.25 2.33; C6 -0.19 2.40 3.15; H7 0.13 3.33 2.66; H8 -1.28 2.42 3.24; H9 0.25 2.32 4.16; N10 2.02 1.36 2.18; H11 2.32 0.54 2.73; H12 2.24 2.22 2.70; W(s) -0.27 1.30 0.12; W(s) 2.53 1.28 0.10"}}, "notes": ["No barrier was sought between the gas and its adsorbed state."], "run_times": ["a search for a fragment's poses with the learned potential PET-MAD (76 atoms): 262 s on 16 vCPUs (AMD EPYC).", "a search for a step's saddles with the learned potential PET-MAD (76 atoms): 1,017 s on 16 vCPUs (AMD EPYC).", "rev-vdW-DF2 search for a saddle and its ends in our DFT code, with the learned potential PET-MAD choosing the steps (76 atoms): 1,126 s on 16 vCPUs (AMD EPYC).", "rev-vdW-DF2 relaxation of a slab in our DFT code (64 atoms): 78 s on 16 vCPUs (Intel Xeon).", "rev-vdW-DF2 single point on a slab in our DFT code, with a search for lower electronic states, 3 runs (64 to 76 atoms): 122 to 487 s each on 16 vCPUs (AMD EPYC, Intel Xeon).", "r²SCAN+rVV10 single point on a slab in our DFT code, with a search for lower electronic states, 2 runs (64 to 76 atoms): 151 to 185 s each on 16 vCPUs (AMD EPYC).", "optB88-vdW single point on a slab in our DFT code, with a search for lower electronic states, 2 runs (64 to 76 atoms): 45 to 59 s each on 16 vCPUs (AMD EPYC, Intel Xeon).", "RPBE single point on a slab in our DFT code, with a search for lower electronic states, 2 runs (64 to 76 atoms): 29 to 214 s each on 16 vCPUs (AMD EPYC, Intel Xeon).", "searches for saddles and their ends with a learned potential, and not DFT (76 atoms): 15 s on one shared H100.", "rev-vdW-DF2 force constants of an adsorbate by finite differences in our DFT code, 2 runs (76 atoms): 1,517 to 1,529 s each on 16 vCPUs (Intel Xeon)."]}